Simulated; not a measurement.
{"formula": "Sr2SiN2", "space_group": "Cmce", "property": "band gap", "method": {"name": "HSE06, without phonons or spin–orbit coupling", "program": "dft", "known_error": "In our tests HSE06 closed several narrow gaps, of up to 0.3 eV, and an optical one of 0.75 eV. A zero can also be false where the real crystal has a lower symmetry."}, "notes": ["The calculation keeps the crystal's symmetry, so it could miss a gap that needs orbitals or charges to order, or atoms to pair."], "caution": "The crystal's structure or ground state is in some doubt; see the notes after the results.", "structure": {"cell": {"a": 5.412, "b": 11.202, "c": 12.011}, "sites": [["Sr", "8f", 0, 0.053, 0.1408], ["Sr", "8f", 0, 0.1424, 0.5688], ["Si", "8f", 0, 0.2353, 0.3278], ["N", "8f", 0, 0.0847, 0.36], ["N", "8f", 0, 0.1629, 0.9342]], "relaxed_in": "r²SCAN", "starting_structure": "a guess, made by putting other elements into another crystal's structure, and relaxing or resizing it with learned potentials"}, "values": {"band_gap_eV": 0.0}, "ground_state": {"method": "r²SCAN", "program": "dft", "energy_above_hull_meV_per_atom": 108, "band_gap_eV": 0.0, "magnetic_order": "none"}, "notes_on_the_results": {"notes": ["The bands touch, cross or nearly do, so any gap is under 0.05 eV.", "The band edges aren't followed once the gap has closed, so how far the bands overlap or have crossed is unknown.", "The remaining notes are on the crystal's structure and ground state.", "The ground state's bands, in r²SCAN, touch or overlap only slightly, and that functional can close a real gap."]}, "run_times": {"this_property": ["HSE06 single point with band energies (20 atoms, 75 k-points, bands at 9 k-points): 40 s on 16 vCPUs (AMD EPYC)."]}}